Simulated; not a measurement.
{"material": "LuPdGa2", "space_group": "Cmcm (63)", "method": "Plane-wave PAW DFT in our DFT code, on a perfect, fully ordered crystal, which may really be disordered, or stable only at another pressure or temperature. The main method, r²SCAN, relaxed it at 0 K within its space group, and searched its primitive cell for a lower electronic or magnetic state. Its Fermi surface is in r²SCAN, PBEsol, LAK (the meta-GGA of Lebeda, Aschebrock and Kümmel), HSE06 and r²SCAN with spin–orbit coupling, all from that structure and any moments, with no further search. Spin–orbit coupling is left out unless it's named. The interpolated bands were cut into sheets at a row of energies, for a thermal mean at 295 K, and Chambers's formula was summed over the electrons' semiclassical orbits on them, without magnetic breakdown. Except in any section on phonons, the scattering isn't calculated. Every state is assumed to have either the same mean free path λ or the same relaxation time, whose size then cancels from the weak-field Hall coefficient. In r²SCAN with spin–orbit coupling the sheets are the program's coarser ones, since the run with the usual ones failed. The Hall tensors for assumed scattering in r²SCAN with spin–orbit coupling, at 295 K, and any bands' parts of them, come instead from further runs, in which our own code summed the weak-field limit of Chambers's formula over the sheets' triangles, with no orbits. Those sheets were cut at the usual accuracy, though in r²SCAN with spin–orbit coupling without the program's optional refinement.", "definitions": "The Hall tensor R is that of E = (R B) × J, and is negative for electrons. Its mean is a third of its trace. The Hall density is 1/|eR|, from that mean, and counts the carriers only for a single round pocket. ρλ is the resistivity times an equal path, and its mean is that of the mean conductivity. The Hall mobility is the size of the mean R over the mean resistivity, so in an anisotropic metal it mixes directions. It's left out where the anisotropy is extreme, or puts it above the mobility for every choice of axes. The ballistic conductance is per area of the named plane. x lies along a, y in the plane of a and b, and z at right angles to both.", "tests": "Our tests, as shares of a Hall tensor's largest component (or of 0.5e-10 m³/C, if that is more), for assumed scattering: in the main method, finer meshes and sheets moved about 4,000 metals' tensors at 0 K by a median 0.3%, about one in 100 by over 10%, and the worst by 56%. Our own sum over the triangles stands in for the orbits where the usual sheets failed, where ρλ differs over tenfold between directions, or where the tensors at 0 and 295 K lie very far apart. In PBEsol, VASP with BoltzTraP2 repeated 131 cells of up to 8 atoms within a median 2.5% for equal paths and 5% for equal times, though a tenth were over about 20% off, and the worst 73%. The finer settings moved the mean transverse magnetoresistance at 100 T nm by a median 0.3% of itself and up to 20%, where it's over 0.001%. HSE06's k-mesh is twice as coarse as the others', and neither it nor the phonons' meshes were tested.", "lab_check": "Our Hall coefficients missed their lab check, which was fixed beforehand for equal paths. In 15 nonmagnetic compounds at room temperature, two of them silicides and none an aluminide, the main method's differed from the measured ones by a median 59%, with one sign wrong, and 5 of 14 elements' signs were wrong too. For equal times the compounds' differed by 57%, with no sign wrong. With the phonons' own scattering they differed by 39%, with no sign wrong, in the 14 that gave a value. Most of the measurements are of films or were read off figures, and three doubtful ones were left out. Other studies of three of our worst misses, which we looked for only afterwards, differ from those used by up to tenfold and lie nearer to ours, so these figures may overstate our errors up to twofold.", "doubts": ["Some of these results are doubtful; see the notes after them."], "with_the_phonons'_scattering": "Its phonons weren't calculated, so its stability is unchecked too.", "Hall_coefficient_at_295_K_for_assumed_scattering_1e-10_m3_C": {"r²SCAN": {"equal_mean_free_paths": {"field along a": 3.23, "field along b": 5.75, "field along c": 3.29, "mean": 4.09}, "equal_relaxation_times": {"field along a": 2.64, "field along b": 5.36, "field along c": 4.07, "mean": 4.02}}, "PBEsol": {"equal_mean_free_paths": {"field along a": 3.47, "field along b": 6.3, "field along c": 3.31, "mean": 4.36}, "equal_relaxation_times": {"field along a": 2.31, "field along b": 5.9, "field along c": 4.04, "mean": 4.08}}, "LAK": {"equal_mean_free_paths": {"field along a": 3.11, "field along b": 5.5, "field along c": 3.27, "mean": 3.96}, "equal_relaxation_times": {"field along a": 2.57, "field along b": 5.08, "field along c": 4.0, "mean": 3.88}}, "HSE06": {"equal_mean_free_paths": {"field along a": 3.19, "field along b": 5.43, "field along c": 3.25, "mean": 3.96}, "equal_relaxation_times": {"field along a": 2.73, "field along b": 4.99, "field along c": 3.94, "mean": 3.89}}, "r²SCAN with spin–orbit coupling": {"equal_mean_free_paths": {"field along a": 3.18, "field along b": 5.75, "field along c": 3.32, "mean": 4.08}, "equal_relaxation_times": {"field along a": 2.48, "field along b": 5.44, "field along c": 4.07, "mean": 3.99}}}, "its_mean_for_equal_paths": {"sign": "All 5 methods with a value have it positive, though they share that assumption.", "range_across_methods_1e-10_m3_C": 0.4, "as_percent_of_their_mean_size": 9.8}, "from_that_mean": {"r²SCAN": {"sign": "as of holes", "Hall_density_1e22_per_cm3": 1.53, "Hall_density_per_atom": 0.269, "Hall_mobility_for_each_nm_of_path_cm2_V_s": 2.67}, "PBEsol": {"sign": "as of holes", "Hall_density_1e22_per_cm3": 1.43, "Hall_density_per_atom": 0.252, "Hall_mobility_for_each_nm_of_path_cm2_V_s": 2.84}, "LAK": {"sign": "as of holes", "Hall_density_1e22_per_cm3": 1.58, "Hall_density_per_atom": 0.278, "Hall_mobility_for_each_nm_of_path_cm2_V_s": 2.6}, "HSE06": {"sign": "as of holes", "Hall_density_1e22_per_cm3": 1.58, "Hall_density_per_atom": 0.278, "Hall_mobility_for_each_nm_of_path_cm2_V_s": 2.59}, "r²SCAN with spin–orbit coupling": {"sign": "as of holes", "Hall_density_1e22_per_cm3": 1.53, "Hall_density_per_atom": 0.269, "Hall_mobility_for_each_nm_of_path_cm2_V_s": 2.64}}, "by_band_in_r²SCAN_for_equal_paths": {"about": "The bands near the Fermi level, upwards in energy, but for those with next to no part. Two that a screw axis sticks together on a face of the zone count as one.", "bands": [{"percent_of_the_conductivity": 33.5, "part_of_the_mean_Hall_coefficient_1e-10_m3_C": 3.25}, {"percent_of_the_conductivity": 66.5, "part_of_the_mean_Hall_coefficient_1e-10_m3_C": 0.835}]}, "magnetoresistance": {"about": "The rise of the resistivity in a field, in % and to no finer than 0.001, for equal paths. It depends only on the field times the path. A mean is over fields and currents along x, y and z. These values have no lab check.", "transverse_mean": {"r²SCAN": {"100 T nm": 0.94, "1000 T nm": 27.0}, "PBEsol": {"100 T nm": 1.0, "1000 T nm": 28.0}, "LAK": {"100 T nm": 0.9, "1000 T nm": 26.0}, "HSE06": {"100 T nm": 0.89, "1000 T nm": 26.0}, "r²SCAN with spin–orbit coupling": {"100 T nm": 1.3, "1000 T nm": 33.0}}, "longitudinal_mean": {"r²SCAN": {"100 T nm": 0.37, "1000 T nm": 11.0}, "PBEsol": {"100 T nm": 0.43, "1000 T nm": 12.0}, "LAK": {"100 T nm": 0.35, "1000 T nm": 10.0}, "HSE06": {"100 T nm": 0.33, "1000 T nm": 9.8}, "r²SCAN with spin–orbit coupling": {"100 T nm": 0.36, "1000 T nm": 9.8}}, "in_r²SCAN_at_100_T_nm": {"field along x": {"current along x": 0.13, "current along y": 1.4, "current along z": 1.4}, "field along y": {"current along x": 0.42, "current along y": 0.47, "current along z": 1.2}, "field along z": {"current along x": 0.19, "current along y": 0.96, "current along z": 0.52}}}, "Fermi_surface": {"r²SCAN": {"rho_lambda_1e-16_ohm_m2": {"along a": 13.3, "along b": 17.5, "along c": 15.8, "mean": 15.3}, "mean_speed_1e5_m_s": 6.94, "ballistic_conductance_1e15_S_m2": {"(001)": 0.471, "(100)": 0.536, "(010)": 0.441, "(110)": 0.52, "(101)": 0.525, "(011)": 0.485, "(111)": 0.516}}, "PBEsol": {"rho_lambda_1e-16_ohm_m2": {"along a": 13.3, "along b": 17.2, "along c": 16.1, "mean": 15.3}, "mean_speed_1e5_m_s": 6.39, "ballistic_conductance_1e15_S_m2": {"(001)": 0.464, "(100)": 0.538, "(010)": 0.445, "(110)": 0.522, "(101)": 0.522, "(011)": 0.483, "(111)": 0.514}}, "LAK": {"rho_lambda_1e-16_ohm_m2": {"along a": 13.5, "along b": 17.4, "along c": 15.5, "mean": 15.3}, "mean_speed_1e5_m_s": 7.16, "ballistic_conductance_1e15_S_m2": {"(001)": 0.476, "(100)": 0.531, "(010)": 0.443, "(110)": 0.516, "(101)": 0.524, "(011)": 0.489, "(111)": 0.516}}, "HSE06": {"rho_lambda_1e-16_ohm_m2": {"along a": 13.6, "along b": 17.4, "along c": 15.4, "mean": 15.3}, "mean_speed_1e5_m_s": 7.92, "ballistic_conductance_1e15_S_m2": {"(001)": 0.477, "(100)": 0.528, "(010)": 0.443, "(110)": 0.513, "(101)": 0.523, "(011)": 0.49, "(111)": 0.514}}, "r²SCAN with spin–orbit coupling": {"rho_lambda_1e-16_ohm_m2": {"along a": 13.2, "along b": 17.6, "along c": 16.2, "mean": 15.4}, "mean_speed_1e5_m_s": 6.84, "ballistic_conductance_1e15_S_m2": {"(001)": 0.458, "(100)": 0.535, "(010)": 0.435, "(110)": 0.52, "(101)": 0.523, "(011)": 0.478, "(111)": 0.514}}}, "at_0_K": {"Hall_coefficient_1e-10_m3_C": {"r²SCAN": {"equal_mean_free_paths": {"field along a": 3.38, "field along b": 5.78, "field along c": 3.28, "mean": 4.15}, "equal_relaxation_times": {"field along a": 2.81, "field along b": 5.33, "field along c": 4.06, "mean": 4.07}}}, "largest_change_of_a_component_with_finer_meshes_and_sheets_in_r²SCAN": {"equal_mean_free_paths": {"1e-10_m3_C": 0.005, "percent_of_the_largest_component": 0.1}, "equal_relaxation_times": {"1e-10_m3_C": 0.006, "percent_of_the_largest_component": 0.1}}}, "copper_calculated_likewise": {"Hall_coefficient_at_295_K_1e-10_m3_C": {"with_the_phonons'_scattering": {"r²SCAN": -0.399, "PBEsol": -0.389, "RPBE": -0.477}, "equal_mean_free_paths": {"r²SCAN": -0.357, "PBEsol": -0.358, "LAK": -0.35, "HSE06": -0.375}, "equal_relaxation_times": {"r²SCAN": -0.452, "PBEsol": -0.453, "LAK": -0.444, "HSE06": -0.472}}, "transverse_magnetoresistance_at_100_T_nm_percent": {"r²SCAN": 0.027, "PBEsol": 0.027, "LAK": 0.027, "HSE06": 0.028}}, "structure_in_r²SCAN": {"conventional_cell": {"lengths_A": [4.3382, 9.9544, 6.5293], "angles_deg": [90.0, 90.0, 90.0]}, "primitive_vectors_A": [[2.1691, -4.9772, 0.0], [2.1691, 4.9772, 0.0], [0.0, 0.0, 6.5293]], "fractional_sites": [["Lu", 0.9138, 0.0862, 0.25], ["Lu", 0.0862, 0.9138, 0.75], ["Pd", 0.2021, 0.7979, 0.25], ["Pd", 0.7979, 0.2021, 0.75], ["Ga", 0.6275, 0.3725, 0.0528], ["Ga", 0.3725, 0.6275, 0.5528], ["Ga", 0.6275, 0.3725, 0.4472], ["Ga", 0.3725, 0.6275, 0.9472]]}, "notes_on_the_results": {"doubts": ["In HSE06 the program warned of a possible lower state, with a gap or unpaired spins, though true metals can get that warning too. None was searched for."]}, "run_times": ["r²SCAN relaxation of the crystal, with a search for lower electronic states, in our DFT code (8 atoms): 242 s on 32 vCPUs (AMD EPYC 9755).", "r²SCAN Fermi sheets at 295 K, with their orbits in a magnetic field, in our DFT code (8 atoms): 291 s on 16 vCPUs (Intel Xeon).", "r²SCAN Fermi sheets at 0 K, with their orbits in a magnetic field, in our DFT code, 2 runs (8 atoms): 67 to 76 s each on 16 vCPUs (AMD EPYC, Intel Xeon).", "PBEsol Fermi sheets at 295 K, with their orbits in a magnetic field, in our DFT code (8 atoms): 287 s on 16 vCPUs (Intel Xeon).", "LAK Fermi sheets at 295 K, with their orbits in a magnetic field, in our DFT code (8 atoms): 199 s on 16 vCPUs (AMD EPYC).", "HSE06 Fermi sheets at 295 K, with their orbits in a magnetic field, in our DFT code (8 atoms): 231 s on 16 vCPUs (Intel Xeon).", "r²SCAN with spin–orbit coupling Fermi sheets at 295 K, with their orbits in a magnetic field, in our DFT code, in which at least one calculation stopped for want of memory: 260 s on 16 vCPUs (AMD EPYC).", "r²SCAN with spin–orbit coupling Fermi sheets at 295 K, with their orbits in a magnetic field, in our DFT code (8 atoms): 192 s on 16 vCPUs (Intel Xeon).", "r²SCAN with spin–orbit coupling Fermi sheets at 295 K, for the sum over their triangles, in our DFT code (8 atoms): 144 s on 16 vCPUs (AMD EPYC)."]}